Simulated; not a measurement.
{"formula": "YAl3", "space_group": "R-3m", "property": "Raman spectrum", "method": {"name": "harmonic modes at Γ, from force constants by perturbation theory in r²SCAN", "program": "The DFT code, with our own scripts for the modes and their symmetries", "known_error": "In our tests on 8 metals, half of 23 measured Raman lines were met within 2.1%, but three were 13 to 15% off."}, "notes": ["The lines' areas aren't calculated.", "The k-points can move a metal's low modes far: in our tests a denser mesh raised one by half in one metal, and made a large imaginary one real in another.", "The remaining notes are on the crystal's structure and ground state.", "A real form can lie above another if it is made at high pressure or temperature. DFT can also misrank two forms, as r²SCAN puts rutile above anatase, and hcp Co above bcc."], "caution": "Some of these results are doubtful; see the notes after them.", "values": {"lines_allowed_by_symmetry": 7, "strongest_line_cm-1": null, "strongest_line_percent_of_area": null, "strongest_line_efficiency_1e-9_per_cm_per_sr": null, "total_efficiency_1e-9_per_cm_per_sr": null, "lines": [{"frequency_cm-1": 145, "symmetry": "Eg", "kinetic_energy_and_motion": "Y 88%"}, {"frequency_cm-1": 166, "symmetry": "A1g", "kinetic_energy_and_motion": "Y 90%"}, {"frequency_cm-1": 206, "symmetry": "Eg", "kinetic_energy_and_motion": "Al 98%"}, {"frequency_cm-1": 228, "symmetry": "Eg", "kinetic_energy_and_motion": "Al 100%"}, {"frequency_cm-1": 277, "symmetry": "A1g", "kinetic_energy_and_motion": "Al 93%"}, {"frequency_cm-1": 300, "symmetry": "Eg", "kinetic_energy_and_motion": "Al 90%"}, {"frequency_cm-1": 319, "symmetry": "A1g", "kinetic_energy_and_motion": "Al 97%"}], "optical_modes_by_where_symmetry_allows_them": {"Raman": "3A1g + 4Eg", "infrared": "5A2u + 7Eu", "neither Raman nor infrared": "2A1u + A2g"}}, "structure": {"cell": {"a": 6.199, "c": 20.994}, "sites": [["Y", "3a", 0, 0, 0], ["Y", "6c", 0, 0, 0.2173], ["Al", "9e", 0.5, 0, 0], ["Al", "18h", 0.1448, 0.8552, 0.5566]], "relaxed_in": "r²SCAN", "starting_structure": "a calculated one from the Materials Project"}, "ground_state": {"method": "r²SCAN", "program": "dft", "energy_above_hull_meV_per_atom": 8, "magnetic_order": "none"}, "notes_on_the_results": {"notes": ["In r²SCAN the crystal has no gap, so any laser would be in resonance.", "A separate calculation of its harmonic spectrum, by frozen waves, found no imaginary mode at its own wavevectors.", "The remaining notes are on the crystal's structure and ground state.", "The crystal lies 8 meV per atom above another structure of this formula, one from the Materials Project in space group P6_3/mmc."]}, "run_times": {"this_property": ["r²SCAN DFPT Γ-point phonons with their ground state (12 atoms, 448 k-points): 8.0 min on 16 vCPUs (Intel Xeon)."]}}